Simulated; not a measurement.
{"formula": "Li8SnO6", "space_group": "R-3", "property": "relaxed structure and formation energy", "method": {"name": "r²SCAN", "program": "dft", "known_error": "On oxides and halides in our tests, it missed measured formation enthalpies by 0.07 eV per atom and volumes by 1% on average. Its competing phases and elements may have used any of our builds. Put on one zero, their energies agreed within 0.13 meV per atom in nine of ten, but about one magnetic run in fifty ended in another state."}, "notes": ["The values with spin–orbit coupling rest on a further run, with no atom moved. All the others leave it out.", "The hull is built from a list of measured and predicted phases of these elements, in the same method. Most of those were relaxed by a learned potential and then loosely by DFT, which in a few left the potential's cell as it was.", "A label such as Li1 counts that element's sites, in the structure's order.", "The formation energy is relative to bcc Li, grey Sn and O₂ molecules.", "Our list of phases has no other structure of this formula, so none was compared.", "The gap in r²SCAN is typically 20 to 30% too narrow, by our tests."], "values": {"formation_energy_eV_per_atom": -2.032, "energy_above_hull_meV_per_atom": 0, "cohesive_energy_eV_per_atom": 4.23, "band_gap_eV": 4.88, "gap_is_direct": false, "least_direct_gap_eV": 4.94, "density_g_per_cm3": 3.45, "volume_Å3_per_atom": 8.68, "magnetic_order": "none", "formation_energy_with_spin_orbit_eV_per_atom": -2.031, "band_gap_with_spin_orbit_eV": 4.88, "least_direct_gap_with_spin_orbit_eV": 4.94, "dimensions_of_bonding": 3, "is_polar": false, "nearest_neighbours_Å": {"Li–O": 1.87, "Sn–O": 2.09}, "neighbours": {"Li1": "6 O (3 at 2.12 and 3 at 2.39 Å) [LiO₆ octahedron, uneven bonds, angles 83 to 97°]", "Li2": "4 O at 1.87 to 2.01 Å [LiO₄ tetrahedron, angles 97 to 123°]", "Sn": "6 O at 2.09 Å [SnO₆ octahedron]", "O": "6 Li (5 at 1.87 to 2.12 and 1 at 2.39 Å) and 1 Sn at 2.09 Å"}, "shortest_distances_of_other_pairs_Å": {"Li–Li": 2.3, "Li–Sn": 2.71}, "lowest_mixture_of_other_formulas": [{"formula": "Li2O", "space_group": "Fm-3m", "share_of_atoms": 0.6, "formation_energy_eV_per_atom": -1.982, "structure_is_from": "the Materials Project"}, {"formula": "Li2SnO3", "space_group": "C2/c", "share_of_atoms": 0.4, "formation_energy_eV_per_atom": -2.061}], "energy_above_that_mixture_meV_per_atom": -18}, "measured": ["Measured at an unlisted temperature: a = 5.464 Å and c = 15.267 Å (Trömel and Hauck, Zeitschrift für anorganische und allgemeine Chemie 368, 248, 1969; COD 1528146). The relaxed volume is 1.1% smaller. In the measured cell, the relaxed fractional coordinates put every atom within 0.27 Å of its measured place. One Sn atom's 6 nearest Li in the measured crystal lie at a mean of 2.46 Å, and in the relaxed one the same atoms lie at a mean of 2.71 Å. Either the calculation or the measurement may be at fault, since published coordinates are often much less sure than the cell.", "Measured: volume 8.77 Å³/atom (diffraction)."], "structure": {"cell": {"a": 5.44, "c": 15.24}, "sites": [["Li", "6c", 0, 0, 0.3449], ["Li", "18f", -0.0195, 0.3552, 0.1205], ["Sn", "3a", 0, 0, 0], ["O", "18f", -0.0125, 0.3039, 0.9188]], "relaxed_in": "r²SCAN", "before_relaxation": {"source": "a measured one from the Crystallography Open Database", "space_group": "R-3", "cell": {"a": 5.464, "c": 15.267}, "sites": [["Li", "6c", 0, 0, 0.33], ["Li", "18f", 0, 0.33, 0.11], ["Sn", "3a", 0, 0, 0], ["O", "18f", 0, 0.31, 0.917]]}}, "notes_on_the_results": {"notes": ["DFT reaches this structure both by itself and after a learned potential has taken the relaxation's first steps. No distortion of lower symmetry was looked for, except any that an order of spins or orbitals brings, so the crystal may be unstable against one.", "Through its 6 O, Li1 shares edges with 9 Li and 3 Sn, and corners with 12 Li (Li–O–Li 120 to 162°). Through its 4 O, Li2 shares edges with 5 Li and 1 Sn, and corners with 10 Li (Li–O–Li 97 to 162°) and 2 Sn. Through its 6 O, Sn shares edges with 12 Li, and corners with 12 Li.", "The relaxed crystal is itself among the listed phases, one from the Materials Project, and the Materials Project or the COD lists a sample in its space group.", "No moments survive from a start with parallel spins.", "The band gap is indirect, from a point near k = (0.17, −0.09, 0.79) to Γ. The least direct gap lies at Γ. Here k is in the reciprocal axes of the conventional cell."]}, "run_times": {"relaxation_and_ground_state": ["r²SCAN single point, 4 runs (15 atoms): from 6 s (4×4×4 k-mesh) to 11 s (7×7×7 k-mesh) on 4 vCPUs, summing to 32 s.", "r²SCAN relaxation, 2 runs (15 atoms): 8 s (81 k-points, 4 steps) and 9 s (4×4×4 k-mesh, 7 steps) on 4 vCPUs (AMD EPYC).", "r²SCAN single point with band energies, 3 runs (15 atoms, 81 k-points): from 6 s (bands at 22 k-points) to 9 s (bands at 89 k-points) on 4 vCPUs, summing to 21 s.", "r²SCAN+SOC single point with band energies (15 atoms, 4×4×4 k-mesh, bands at 10 k-points): 5 s on 16 vCPUs (AMD EPYC).", "Together these used 6.0 vCPU-minutes."]}}